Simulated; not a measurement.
{"material": "PdCu on β-Ga₂O₃(001)", "family": "contacts to zinc oxide and gallium oxide", "design": {"semiconductor": "beta-Ga2O3", "face": "(001)", "contact": "PdCu"}, "name": "PdCu on β-Ga₂O₃(001)", "semiconductor": "beta-Ga2O3", "semiconductor_face": "(001)", "contact": "PdCu", "contact_structure": "relaxed from COD 9008813", "contact_space_group": "Pm-3m", "spin": "none, so any magnetic order is left out", "terminating_element": null, "segregated_element": null, "method": "Periodic cells of alternating semiconductor and contact, each with two interfaces and its own orientation of the contact, which takes the strain. The learned potential PET-MAD chose each cell's endings and arrangement. The DFT code then relaxed all but the semiconductor's middle in r²SCAN (PAW, 480 eV). A barrier joins r²SCAN's Fermi level to the bulk's HSE06 band edges through the electrostatic potential in that middle. It and the interface energy are means of the cell's two interfaces. The interface energy is against the bulk semiconductor and the strained contact, whose strain energy is the learned potential's, at the chemical potentials given, which are in the middle of any range that is left free, and against the pure element for any added atoms. That with no reservoir has each cell at the potentials that favour it least, of those that the two crystals allow. A relaxation has settled once its forces are under 0.12 eV/Å and the next step promises under 0.03 eV, or once they are under 0.35 eV/Å and two steps have gained under 0.03 eV.", "check_against_measurements": {"summary": "This method failed its comparison with measurements on such contacts. Against published electron barriers of 28 contacts on ZnO and β-Ga₂O₃, it was 0.57 eV off (root mean square), and 0.28 eV too low on average. The difference between two contacts was 0.75 eV off, which is worse than the 0.25 eV of predicting none, as it makes barriers vary with the metal far more than measured ones do. Compounds and interface energies are unchecked. That comparison came before the search was made to favour stoichiometric faces, and a rerun of most of its cases was still worse than predicting none. The calculated gaps of ZnO and β-Ga₂O₃ are only 2.50 and 4.19 eV, against a measured 3.35 (as quoted in Allen's thesis, University of Canterbury, 2008) and 4.88 (as quoted by Mock et al., Physical Review B 96, 245205, 2017), so hole barriers are probably too low. So these values are this method's, and aren't known to be a real contact's.", "properties": {}}, "notes": ["every interface is clean and at 0 K; the search lets the outer 3 to 4 Å of each crystal mix, which for a reactive metal can take up most or all of the contact, as that may be only 11 Å thick", "the search is short and can miss the lowest arrangement, and the barriers have no image lowering or band bending", "the k-mesh is shifted to leave out the zone's centre, so states at a band's very edge aren't sampled; a negative barrier means that the Fermi level lies in the band, and its size is rough", "in choosing the cells, any more or less O than a stoichiometric face has was priced at whichever end of the semiconductor's range of chemical potentials favours it least"], "caution": "Some of these results are doubtful; see the notes after them.", "electron_barrier_eV": 1.43, "hole_barrier_eV": 2.76, "hse06_band_gap_eV": 4.19, "interface_energy_J_per_m2": 1.85, "interface_energy_with_no_reservoir_J_per_m2": 1.91, "values_are": "means over the cells", "cells_without_a_result": 0, "barrier_standard_error_eV": 0.14, "barrier_standard_error_is": "from the 0.27 eV by which such a contact's cells usually scatter", "chemical_potentials_against_the_elements_eV": {"Ga": -2.61, "O": -1.74, "Pd": -0.13, "Cu": -0.13}, "cells": [{"contact_face": "(110)", "contact_strains_percent": [2.0, -3.1], "area_angstrom2": 74.5, "formula": "Cu43Ga64O96Pd41", "electron_barrier_eV": 1.49, "hole_barrier_eV": 2.7, "interface_energy_J_per_m2": 1.75, "k_mesh": [4, 2, 1], "largest_force_eV_per_angstrom": 0.089, "relaxation_settled": true, "thickest_mixed_layer_angstrom": 0.0, "contact_atoms": 84, "contact_atoms_over_3.6_angstrom_from_the_semiconductors": 60, "structure_from_the_learned_potential": {"lattice_angstrom": [[-6.077, 0.0, 0.0], [0.0, -12.256, 0.0], [-1.42, -2.509, 37.389]], "species": ["Cu", "Cu", "Cu", "Pd", "Cu", "Pd", "Pd", "Pd", "Pd", "Cu", "Cu", "Pd", "Pd", "Cu", "Cu", "Cu", "Pd", "Pd", "Cu", "Cu", "Pd", "Pd", "Cu", "Cu", "O", "O", "O", "O", "Ga", "Ga", "Ga", "Ga", "O", "O", "O", "O", "Ga", "Ga", "Ga", "Ga", "O", "O", "O", "O", "O", "O", "O", "O", "Ga", "Ga", "Ga", "Ga", "O", "O", "O", "O", "Ga", "Ga", "Ga", "Ga", "O", "O", "O", "O", "O", "O", "O", "O", "Ga", "Ga", "Ga", "Ga", "O", "O", "O", "O", "Ga", "Ga", "Ga", "Ga", "O", "O", "O", "O", "O", "O", "O", "O", "Ga", "Ga", "Ga", "Ga", "O", "O", "O", "O", "Ga", "Ga", "Ga", "Ga", "O", "O", "O", "O", "O", "O", "O", "O", "Ga", "Ga", "Ga", "Ga", "O", "O", "O", "O", "Ga", "Ga", "Ga", "Ga", "O", "O", "O", "O", "O", "O", "O", "O", "Ga", "Ga", "Ga", "Ga", "O", "O", "O", "O", "Ga", "Ga", "Ga", "Ga", "O", "O", "O", "O", "O", "O", "O", "O", "Ga", "Ga", "Ga", "Ga", "O", "O", "O", "O", "Ga", "Ga", "Ga", "Ga", "O", "O", "O", "O", "O", "O", "O", "O", "Ga", "Ga", "Ga", "Ga", "O", "O", "O", "O", "Ga", "Ga", "Ga", "Ga", "O", "O", "O", "O", "Cu", "Cu", "Pd", "Pd", "Cu", "Cu", "Pd", "Pd", "Cu", "Cu", "Pd", "Pd", "Cu", "Cu", "Pd", "Pd", "Pd", "Pd", "Cu", "Cu", "Pd", "Pd", "Cu", "Cu", "Pd", "Pd", "Pd", "Pd", "Pd", "Pd", "Cu", "Cu", "Cu", "Cu", "Cu", "Cu", "Pd", "Pd", "Pd", "Pd", "Pd", "Pd", "Cu", "Cu", "Cu", "Cu", "Cu", "Cu", "Pd", "Pd", "Pd", "Pd", "Pd", "Pd", "Cu", "Cu", "Cu", "Cu", "Cu", "Cu"], "cartesian_positions_angstrom": [[-2.662, -11.394, -14.549], [-5.619, -11.389, -14.545], [-5.654, -3.219, -14.511], [-4.131, -9.349, -14.527], [-2.62, -3.222, -14.505], [-1.102, -9.353, -14.505], [-1.108, -5.263, -14.525], [-4.149, -5.265, -14.506], [-1.084, -1.166, -14.373], [-5.646, -7.307, -14.344], [-2.609, -7.303, -14.341], [-4.121, -1.173, -14.334], [-1.119, -11.294, -12.556], [-4.147, -11.379, -12.532], [-5.577, -9.386, -12.479], [-2.696, -9.388, -12.446], [-1.059, -3.147, -12.429], [-4.11, -3.161, -12.413], [-5.685, -5.27, -12.438], [-2.592, -5.262, -12.438], [-1.073, -7.436, -12.222], [-4.113, -7.36, -12.209], [-5.597, -1.108, -12.104], [-2.561, -1.12, -12.09], [-4.589, -12.125, -10.75], [-3.04, -5.911, -10.68], [-1.57, -12.201, -10.677], [-0.004, -5.924, -10.674], [-4.538, -8.838, -10.212], [-1.499, -8.85, -10.209], [-6.042, -2.747, -10.185], [-3.006, -2.747, -10.177], [-6.061, -9.891, -9.906], [-3.026, -9.89, -9.903], [-1.497, -3.737, -9.764], [-4.538, -3.74, -9.76], [-0.014, -11.801, -9.5], [-3.066, -11.797, -9.488], [-4.554, -5.658, -9.471], [-1.515, -5.659, -9.472], [-6.07, -1.431, -8.839], [-4.557, -7.564, -8.839], [-1.519, -7.566, -8.841], [-3.048, -1.434, -8.829], [-4.558, -11.627, -8.132], [-1.518, -11.63, -8.123], [-3.032, -5.515, -8.086], [-6.074, -5.516, -8.085], [-1.523, -1.277, -7.412], [-4.561, -1.285, -7.414], [-6.076, -7.414, -7.409], [-3.037, -7.414, -7.411], [-3.037, -9.326, -7.131], [0.001, -9.325, -7.132], [-1.521, -3.177, -7.076], [-4.56, -3.182, -7.073], [-4.557, -10.304, -6.799], [-1.518, -10.306, -6.796], [-0.003, -4.174, -6.784], [-3.039, -4.174, -6.784], [-4.556, -7.056, -6.266], [-3.043, -0.899, -6.266], [-1.518, -7.056, -6.266], [-0.001, -0.901, -6.267], [-4.558, -10.773, -5.032], [-3.038, -4.654, -5.021], [-1.519, -10.774, -5.029], [-0.001, -4.655, -5.021], [-4.557, -7.505, -4.484], [-3.038, -1.377, -4.484], [-1.519, -7.505, -4.484], [0.0, -1.377, -4.484], [-4.557, -2.371, -4.196], [-3.038, -8.498, -4.196], [-1.519, -2.371, -4.196], [0.0, -8.498, -4.196], [-4.557, -4.28, -3.866], [-3.038, -10.408, -3.866], [-1.519, -4.28, -3.866], [0.0, -10.408, -3.866], [-4.557, -6.171, -3.178], [-3.038, -0.043, -3.178], [-1.519, -6.171, -3.178], [0.0, -0.043, -3.178], [-4.557, -10.242, -2.462], [-3.038, -4.115, -2.462], [-1.519, -10.242, -2.462], [0.0, -4.115, -2.462], [-4.557, -12.133, -1.775], [-3.038, -6.005, -1.775], [-1.519, -12.133, -1.775], [0.0, -6.005, -1.775], [-4.557, -1.787, -1.445], [-3.038, -7.915, -1.445], [-1.519, -1.787, -1.445], [0.0, -7.915, -1.445], [-4.557, -8.908, -1.156], [-3.038, -2.78, -1.156], [-1.519, -8.908, -1.156], [0.0, -2.78, -1.156], [-4.557, -5.652, -0.616], [-3.038, -11.78, -0.616], [-1.519, -5.652, -0.616], [0.0, -11.78, -0.616], [-4.557, -9.376, 0.616], [-3.038, -3.248, 0.616], [-1.519, -9.376, 0.616], [0.0, -3.248, 0.616], [-4.557, -6.119, 1.156], [-3.038, -12.247, 1.156], [-1.519, -6.119, 1.156], [0.0, -12.247, 1.156], [-4.557, -0.985, 1.445], [-3.038, -7.113, 1.445], [-1.519, -0.985, 1.445], [0.0, -7.113, 1.445], [-4.557, -2.894, 1.775], [-3.038, -9.022, 1.775], [-1.519, -2.894, 1.775], [0.0, -9.022, 1.775], [-4.557, -4.785, 2.462], [-3.038, -10.913, 2.462], [-1.519, -4.785, 2.462], [0.0, -10.913, 2.462], [-4.557, -8.857, 3.178], [-3.038, -2.729, 3.178], [-1.519, -8.857, 3.178], [0.0, -2.729, 3.178], [-4.557, -10.747, 3.866], [-3.038, -4.619, 3.866], [-1.519, -10.747, 3.866], [0.0, -4.619, 3.866], [-4.557, -0.401, 4.196], [-3.038, -6.529, 4.196], [-1.519, -0.401, 4.196], [0.0, -6.529, 4.196], [-4.557, -7.522, 4.484], [-3.038, -1.394, 4.484], [-1.519, -7.522, 4.484], [0.0, -1.394, 4.484], [-4.558, -4.241, 5.021], [-3.038, -10.381, 5.028], [-1.519, -4.241, 5.021], [0.001, -10.381, 5.028], [-4.562, -7.996, 6.263], [-3.035, -1.842, 6.271], [-1.524, -7.996, 6.263], [0.004, -1.842, 6.271], [-1.52, -4.721, 6.784], [-4.558, -4.721, 6.784], [-3.034, -10.854, 6.794], [-6.073, -10.854, 6.794], [-3.039, -5.714, 7.074], [-6.078, -5.714, 7.073], [-1.516, -11.834, 7.125], [-4.554, -11.834, 7.125], [-0.005, -7.616, 7.409], [-3.044, -7.616, 7.409], [-1.515, -1.485, 7.418], [-4.553, -1.485, 7.418], [-1.512, -3.384, 8.094], [-4.55, -3.385, 8.094], [-3.042, -9.526, 8.115], [-0.003, -9.526, 8.115], [-4.563, -7.463, 8.82], [-1.525, -7.463, 8.82], [-3.036, -1.337, 8.856], [-6.075, -1.337, 8.855], [-4.588, -9.36, 9.481], [-1.55, -9.36, 9.481], [-3.023, -3.244, 9.477], [-6.061, -3.244, 9.477], [-6.053, -5.164, 9.772], [-3.015, -5.165, 9.772], [-4.553, -11.268, 9.893], [-1.515, -11.268, 9.894], [-4.524, -6.158, 10.171], [-1.486, -6.158, 10.171], [-3.028, -0.047, 10.224], [-6.066, -0.046, 10.223], [-0.052, -8.974, 10.68], [-3.09, -8.974, 10.68], [-1.506, -2.997, 10.693], [-4.544, -2.997, 10.693], [-0.939, -7.784, 12.076], [-3.977, -7.784, 12.076], [-2.502, -1.537, 12.208], [-5.54, -1.537, 12.206], [-1.009, -3.66, 12.442], [-4.049, -3.66, 12.442], [-5.524, -5.762, 12.452], [-2.486, -5.761, 12.451], [-0.992, -11.846, 12.533], [-4.031, -11.846, 12.533], [-5.568, -9.861, 12.586], [-2.53, -9.862, 12.586], [-0.992, -1.617, 14.36], [-4.034, -1.617, 14.36], [-5.548, -7.743, 14.389], [-2.51, -7.743, 14.389], [-5.574, -3.656, 14.53], [-2.535, -3.655, 14.527], [-4.041, -5.698, 14.539], [-1.004, -5.698, 14.539], [-5.554, -11.837, 14.595], [-2.517, -11.838, 14.594], [-4.044, -9.785, 14.635], [-1.006, -9.786, 14.635], [-2.524, -5.716, 16.621], [-2.518, -1.636, 16.527], [-2.518, -9.793, 16.694], [-5.562, -5.714, 16.62], [-5.555, -1.638, 16.535], [-5.557, -9.793, 16.694], [-4.037, -7.753, 16.508], [-4.038, -3.674, 16.654], [-4.04, -11.845, 16.671], [-0.999, -7.753, 16.508], [-1.006, -3.674, 16.654], [-0.999, -11.845, 16.67], [-2.519, -3.678, 18.766], [-2.518, -11.848, 18.729], [-2.519, -7.762, 18.658], [-5.557, -3.673, 18.756], [-5.558, -11.852, 18.733], [-5.557, -7.763, 18.655], [-4.04, -5.719, 18.709], [-4.028, -1.635, 18.638], [-4.037, -9.805, 18.808], [-1.0, -5.719, 18.71], [-1.009, -1.636, 18.637], [-0.998, -9.804, 18.809], [-2.517, -1.655, 20.778], [-2.516, -9.805, 20.901], [-2.523, -5.72, 20.8], [-5.557, -1.645, 20.748], [-5.552, -9.81, 20.899], [-5.558, -5.727, 20.796], [-4.047, -3.686, 20.909], [-4.029, -11.856, 20.792], [-4.042, -7.767, 20.756], [-0.984, -3.688, 20.91], [-1.008, -11.855, 20.797], [-0.997, -7.766, 20.755]]}, "structure_relaxed_in_r2scan": {"lattice_angstrom": [[-6.077, 0.0, 0.0], [0.0, -12.256, 0.0], [-1.435, -2.474, 37.337]], "species": ["Cu", "Cu", "Cu", "Pd", "Cu", "Pd", "Pd", "Pd", "Pd", "Cu", "Cu", "Pd", "Pd", "Cu", "Cu", "Cu", "Pd", "Pd", "Cu", "Cu", "Pd", "Pd", "Cu", "Cu", "O", "O", "O", "O", "Ga", "Ga", "Ga", "Ga", "O", "O", "O", "O", "Ga", "Ga", "Ga", "Ga", "O", "O", "O", "O", "O", "O", "O", "O", "Ga", "Ga", "Ga", "Ga", "O", "O", "O", "O", "Ga", "Ga", "Ga", "Ga", "O", "O", "O", "O", "O", "O", "O", "O", "Ga", "Ga", "Ga", "Ga", "O", "O", "O", "O", "Ga", "Ga", "Ga", "Ga", "O", "O", "O", "O", "O", "O", "O", "O", "Ga", "Ga", "Ga", "Ga", "O", "O", "O", "O", "Ga", "Ga", "Ga", "Ga", "O", "O", "O", "O", "O", "O", "O", "O", "Ga", "Ga", "Ga", "Ga", "O", "O", "O", "O", "Ga", "Ga", "Ga", "Ga", "O", "O", "O", "O", "O", "O", "O", "O", "Ga", "Ga", "Ga", "Ga", "O", "O", "O", "O", "Ga", "Ga", "Ga", "Ga", "O", "O", "O", "O", "O", "O", "O", "O", "Ga", "Ga", "Ga", "Ga", "O", "O", "O", "O", "Ga", "Ga", "Ga", "Ga", "O", "O", "O", "O", "O", "O", "O", "O", "Ga", "Ga", "Ga", "Ga", "O", "O", "O", "O", "Ga", "Ga", "Ga", "Ga", "O", "O", "O", "O", "Cu", "Cu", "Pd", "Pd", "Cu", "Cu", "Pd", "Pd", "Cu", "Cu", "Pd", "Pd", "Cu", "Cu", "Pd", "Pd", "Pd", "Pd", "Cu", "Cu", "Pd", "Pd", "Cu", "Cu", "Pd", "Pd", "Pd", "Pd", "Pd", "Pd", "Cu", "Cu", "Cu", "Cu", "Cu", "Cu", "Pd", "Pd", "Pd", "Pd", "Pd", "Pd", "Cu", "Cu", "Cu", "Cu", "Cu", "Cu", "Pd", "Pd", "Pd", "Pd", "Pd", "Pd", "Cu", "Cu", "Cu", "Cu", "Cu", "Cu"], "cartesian_positions_angstrom": [[-2.624, -11.395, -14.502], [-5.618, -11.385, -14.531], [-5.636, -3.218, -14.48], [-4.104, -9.353, -14.522], [-2.604, -3.223, -14.478], [-1.084, -9.341, -14.497], [-1.092, -5.266, -14.488], [-4.138, -5.266, -14.472], [-1.062, -1.18, -14.356], [-5.622, -7.312, -14.359], [-2.593, -7.304, -14.373], [-4.098, -1.173, -14.326], [-1.066, -11.3, -12.515], [-4.163, -11.372, -12.528], [-5.562, -9.362, -12.506], [-2.673, -9.399, -12.471], [-1.075, -3.157, -12.398], [-4.118, -3.175, -12.387], [-5.672, -5.278, -12.415], [-2.585, -5.262, -12.419], [-1.06, -7.431, -12.226], [-4.074, -7.359, -12.206], [-5.569, -1.103, -12.144], [-2.546, -1.092, -12.129], [-4.602, -12.112, -10.723], [-3.045, -5.915, -10.662], [-1.593, -12.203, -10.646], [-0.008, -5.931, -10.656], [-4.55, -8.841, -10.228], [-1.512, -8.852, -10.227], [-6.027, -2.733, -10.199], [-2.994, -2.73, -10.191], [-6.076, -9.878, -9.858], [-3.038, -9.876, -9.859], [-1.486, -3.726, -9.767], [-4.526, -3.731, -9.76], [-0.028, -11.789, -9.503], [-3.081, -11.783, -9.491], [-4.558, -5.648, -9.474], [-1.518, -5.649, -9.476], [-6.07, -1.428, -8.828], [-4.561, -7.557, -8.829], [-1.523, -7.559, -8.832], [-3.053, -1.432, -8.814], [-4.563, -11.623, -8.112], [-1.522, -11.624, -8.103], [-3.035, -5.503, -8.082], [-6.076, -5.503, -8.08], [-1.525, -1.266, -7.425], [-4.562, -1.274, -7.424], [-6.076, -7.404, -7.424], [-3.037, -7.405, -7.425], [-3.039, -9.311, -7.094], [-0.001, -9.309, -7.093], [-1.524, -3.168, -7.064], [-4.563, -3.173, -7.059], [-4.558, -10.294, -6.799], [-1.519, -10.295, -6.797], [-0.007, -4.162, -6.788], [-3.043, -4.162, -6.789], [-4.556, -7.053, -6.261], [-3.043, -0.905, -6.258], [-1.519, -7.054, -6.261], [-0.004, -0.909, -6.26], [-4.558, -10.761, -5.024], [-3.039, -4.639, -5.018], [-1.519, -10.76, -5.022], [-0.002, -4.639, -5.018], [-4.557, -7.505, -4.484], [-3.038, -1.377, -4.484], [-1.519, -7.505, -4.484], [0.0, -1.377, -4.484], [-4.557, -2.371, -4.196], [-3.038, -8.498, -4.196], [-1.519, -2.371, -4.196], [0.0, -8.498, -4.196], [-4.557, -4.28, -3.866], [-3.038, -10.408, -3.866], [-1.519, -4.28, -3.866], [0.0, -10.408, -3.866], [-4.557, -6.171, -3.178], [-3.038, -0.043, -3.178], [-1.519, -6.171, -3.178], [0.0, -0.043, -3.178], [-4.557, -10.242, -2.462], [-3.038, -4.115, -2.462], [-1.519, -10.242, -2.462], [0.0, -4.115, -2.462], [-4.557, -12.133, -1.775], [-3.038, -6.005, -1.775], [-1.519, -12.133, -1.775], [0.0, -6.005, -1.775], [-4.557, -1.787, -1.445], [-3.038, -7.915, -1.445], [-1.519, -1.787, -1.445], [0.0, -7.915, -1.445], [-4.557, -8.908, -1.156], [-3.038, -2.78, -1.156], [-1.519, -8.908, -1.156], [0.0, -2.78, -1.156], [-4.557, -5.652, -0.616], [-3.038, -11.78, -0.616], [-1.519, -5.652, -0.616], [0.0, -11.78, -0.616], [-4.557, -9.376, 0.616], [-3.038, -3.248, 0.616], [-1.519, -9.376, 0.616], [0.0, -3.248, 0.616], [-4.557, -6.119, 1.156], [-3.038, -12.247, 1.156], [-1.519, -6.119, 1.156], [0.0, -12.247, 1.156], [-4.557, -0.985, 1.445], [-3.038, -7.113, 1.445], [-1.519, -0.985, 1.445], [0.0, -7.113, 1.445], [-4.557, -2.894, 1.775], [-3.038, -9.022, 1.775], [-1.519, -2.894, 1.775], [0.0, -9.022, 1.775], [-4.557, -4.785, 2.462], [-3.038, -10.913, 2.462], [-1.519, -4.785, 2.462], [0.0, -10.913, 2.462], [-4.557, -8.857, 3.178], [-3.038, -2.729, 3.178], [-1.519, -8.857, 3.178], [0.0, -2.729, 3.178], [-4.557, -10.747, 3.866], [-3.038, -4.619, 3.866], [-1.519, -10.747, 3.866], [0.0, -4.619, 3.866], [-4.557, -0.401, 4.196], [-3.038, -6.529, 4.196], [-1.519, -0.401, 4.196], [0.0, -6.529, 4.196], [-4.557, -7.522, 4.484], [-3.038, -1.394, 4.484], [-1.519, -7.522, 4.484], [0.0, -1.394, 4.484], [-4.559, -4.259, 5.017], [-3.038, -10.397, 5.022], [-1.52, -4.259, 5.017], [-0.0, -10.397, 5.022], [-4.563, -7.993, 6.256], [-3.036, -1.846, 6.265], [-1.525, -7.993, 6.256], [0.002, -1.846, 6.265], [-1.526, -4.735, 6.788], [-4.564, -4.735, 6.788], [-3.038, -10.867, 6.796], [-6.076, -10.867, 6.796], [-3.045, -5.726, 7.059], [-6.084, -5.726, 7.059], [-1.519, -11.85, 7.092], [-4.557, -11.85, 7.093], [-0.008, -7.629, 7.421], [-3.046, -7.629, 7.42], [-1.517, -1.497, 7.433], [-4.555, -1.497, 7.433], [-1.515, -3.4, 8.088], [-4.553, -3.4, 8.088], [-3.046, -9.535, 8.101], [-0.008, -9.535, 8.101], [-4.565, -7.468, 8.81], [-1.527, -7.468, 8.809], [-3.042, -1.346, 8.844], [-6.08, -1.347, 8.844], [-4.601, -9.375, 9.485], [-1.563, -9.374, 9.485], [-3.027, -3.257, 9.481], [-6.065, -3.258, 9.481], [-6.04, -5.179, 9.77], [-3.001, -5.179, 9.77], [-4.566, -11.281, 9.855], [-1.528, -11.281, 9.855], [-4.507, -6.176, 10.19], [-1.468, -6.176, 10.19], [-3.04, -0.05, 10.245], [-6.078, -0.05, 10.244], [-0.071, -8.976, 10.66], [-3.11, -8.976, 10.66], [-1.511, -3.0, 10.676], [-4.55, -3.001, 10.676], [-0.927, -7.81, 12.114], [-3.969, -7.812, 12.117], [-2.487, -1.547, 12.202], [-5.522, -1.545, 12.202], [-1.013, -3.664, 12.431], [-4.048, -3.663, 12.43], [-5.546, -5.756, 12.426], [-2.509, -5.759, 12.427], [-0.987, -11.858, 12.56], [-4.021, -11.856, 12.562], [-5.558, -9.872, 12.556], [-2.518, -9.87, 12.557], [-0.984, -1.624, 14.377], [-4.021, -1.624, 14.38], [-5.531, -7.745, 14.377], [-2.49, -7.746, 14.379], [-5.567, -3.663, 14.503], [-2.533, -3.664, 14.503], [-4.033, -5.707, 14.512], [-0.994, -5.704, 14.512], [-5.541, -11.848, 14.589], [-2.504, -11.846, 14.592], [-4.035, -9.793, 14.601], [-0.996, -9.795, 14.604], [-2.512, -5.712, 16.591], [-2.504, -1.635, 16.537], [-2.514, -9.788, 16.653], [-5.552, -5.712, 16.59], [-5.547, -1.636, 16.535], [-5.547, -9.788, 16.653], [-4.024, -7.75, 16.501], [-4.034, -3.671, 16.624], [-4.03, -11.842, 16.655], [-0.986, -7.753, 16.505], [-0.997, -3.672, 16.621], [-0.989, -11.837, 16.651], [-2.509, -3.666, 18.736], [-2.506, -11.84, 18.705], [-2.514, -7.749, 18.639], [-5.551, -3.668, 18.733], [-5.551, -11.84, 18.708], [-5.545, -7.75, 18.637], [-4.029, -5.706, 18.685], [-4.027, -1.628, 18.632], [-4.028, -9.795, 18.758], [-0.992, -5.711, 18.686], [-0.991, -1.629, 18.641], [-0.992, -9.789, 18.75], [-2.523, -1.634, 20.762], [-2.501, -9.784, 20.841], [-2.514, -5.703, 20.781], [-5.542, -1.629, 20.745], [-5.552, -9.788, 20.84], [-5.552, -5.706, 20.778], [-4.033, -3.67, 20.866], [-4.024, -11.83, 20.755], [-4.037, -7.749, 20.746], [-0.982, -3.662, 20.867], [-0.999, -11.844, 20.766], [-0.994, -7.744, 20.739]]}}, {"contact_face": "(100)", "contact_strains_percent": [2.8, 2.0], "area_angstrom2": 74.5, "formula": "Cu40Ga64O96Pd32", "electron_barrier_eV": 1.23, "hole_barrier_eV": 2.95, "interface_energy_J_per_m2": 1.82, "k_mesh": [4, 2, 1], "largest_force_eV_per_angstrom": 0.115, "relaxation_settled": true, "thickest_mixed_layer_angstrom": 0.0, "contact_atoms": 72, "contact_atoms_over_3.6_angstrom_from_the_semiconductors": 40, "structure_from_the_learned_potential": {"lattice_angstrom": [[-6.077, 0.0, 0.0], [0.0, -12.256, 0.0], [-3.027, -0.147, 35.418]], "species": ["Cu", "Cu", "Cu", "Cu", "Cu", "Cu", "Cu", "Cu", "Pd", "Pd", "Pd", "Pd", "Pd", "Pd", "Pd", "Pd", "Cu", "Cu", "Cu", "Cu", "Cu", "Cu", "Cu", "Cu", "O", "O", "O", "O", "Ga", "Ga", "Ga", "Ga", "O", "O", "O", "O", "Ga", "Ga", "Ga", "Ga", "O", "O", "O", "O", "O", "O", "O", "O", "Ga", "Ga", "Ga", "Ga", "O", "O", "O", "O", "Ga", "Ga", "Ga", "Ga", "O", "O", "O", "O", "O", "O", "O", "O", "Ga", "Ga", "Ga", "Ga", "O", "O", "O", "O", "Ga", "Ga", "Ga", "Ga", "O", "O", "O", "O", "O", "O", "O", "O", "Ga", "Ga", "Ga", "Ga", "O", "O", "O", "O", "Ga", "Ga", "Ga", "Ga", "O", "O", "O", "O", "O", "O", "O", "O", "Ga", "Ga", "Ga", "Ga", "O", "O", "O", "O", "Ga", "Ga", "Ga", "Ga", "O", "O", "O", "O", "O", "O", "O", "O", "Ga", "Ga", "Ga", "Ga", "O", "O", "O", "O", "Ga", "Ga", "Ga", "Ga", "O", "O", "O", "O", "O", "O", "O", "O", "Ga", "Ga", "Ga", "Ga", "O", "O", "O", "O", "Ga", "Ga", "Ga", "Ga", "O", "O", "O", "O", "O", "O", "O", "O", "Ga", "Ga", "Ga", "Ga", "O", "O", "O", "O", "Ga", "Ga", "Ga", "Ga", "O", "O", "O", "O", "Cu", "Cu", "Cu", "Cu", "Cu", "Cu", "Cu", "Cu", "Pd", "Pd", "Pd", "Pd", "Pd", "Pd", "Pd", "Pd", "Cu", "Cu", "Cu", "Cu", "Cu", "Cu", "Cu", "Cu", "Pd", "Pd", "Pd", "Pd", "Pd", "Pd", "Pd", "Pd", "Cu", "Cu", "Cu", "Cu", "Cu", "Cu", "Cu", "Cu", "Pd", "Pd", "Pd", "Pd", "Pd", "Pd", "Pd", "Pd"], "cartesian_positions_angstrom": [[-2.261, -1.407, -14.835], [-5.304, -1.406, -14.834], [-5.34, -7.535, -14.835], [-2.298, -7.535, -14.834], [-2.276, -4.269, -14.784], [-5.311, -4.268, -14.784], [-2.292, -10.396, -14.784], [-5.325, -10.397, -14.784], [-3.778, -12.064, -13.546], [-0.785, -5.932, -13.546], [-3.824, -5.936, -13.545], [-0.741, -12.059, -13.545], [-3.739, -2.805, -13.193], [-0.701, -2.808, -13.194], [-3.862, -8.933, -13.193], [-0.823, -8.938, -13.194], [-5.326, -4.524, -12.021], [-2.29, -4.525, -12.022], [-5.31, -10.654, -12.019], [-2.278, -10.652, -12.018], [-5.228, -1.192, -11.945], [-2.377, -7.32, -11.944], [-2.184, -1.193, -11.943], [-5.422, -7.32, -11.943], [-2.866, -5.922, -10.684], [-4.733, -12.053, -10.682], [-1.694, -12.052, -10.682], [-5.904, -5.92, -10.684], [-4.511, -8.815, -10.281], [-1.472, -8.815, -10.28], [-0.044, -2.689, -10.276], [-3.082, -2.689, -10.276], [-3.023, -9.864, -9.908], [-6.061, -9.864, -9.907], [-1.534, -3.736, -9.904], [-4.572, -3.736, -9.904], [-0.122, -11.781, -9.448], [-4.439, -5.652, -9.447], [-1.402, -5.652, -9.447], [-3.16, -11.781, -9.447], [-1.451, -7.562, -8.853], [-4.489, -7.562, -8.854], [-0.072, -1.435, -8.851], [-3.109, -1.435, -8.851], [-1.563, -11.63, -8.094], [-6.035, -5.502, -8.094], [-4.601, -11.629, -8.093], [-2.996, -5.502, -8.094], [-3.012, -7.423, -7.42], [-4.586, -1.294, -7.42], [-6.05, -7.423, -7.42], [-1.548, -1.294, -7.419], [-3.031, -9.324, -7.123], [-6.07, -9.323, -7.123], [-4.566, -3.195, -7.122], [-1.528, -3.195, -7.122], [-4.552, -10.295, -6.784], [-0.007, -4.168, -6.784], [-1.514, -10.295, -6.784], [-3.045, -4.168, -6.784], [-4.54, -7.057, -6.274], [-3.058, -0.929, -6.273], [-1.502, -7.058, -6.274], [-0.019, -0.929, -6.273], [-4.556, -10.779, -5.027], [-3.04, -4.651, -5.027], [-1.518, -10.779, -5.027], [-0.002, -4.651, -5.027], [-4.557, -7.505, -4.484], [-3.038, -1.377, -4.484], [-1.519, -7.505, -4.484], [0.0, -1.377, -4.484], [-4.557, -2.371, -4.196], [-3.038, -8.498, -4.196], [-1.519, -2.371, -4.196], [0.0, -8.498, -4.196], [-4.557, -4.28, -3.866], [-3.038, -10.408, -3.866], [-1.519, -4.28, -3.866], [0.0, -10.408, -3.866], [-4.557, -6.171, -3.178], [-3.038, -0.043, -3.178], [-1.519, -6.171, -3.178], [0.0, -0.043, -3.178], [-4.557, -10.242, -2.462], [-3.038, -4.115, -2.462], [-1.519, -10.242, -2.462], [0.0, -4.115, -2.462], [-4.557, -12.133, -1.775], [-3.038, -6.005, -1.775], [-1.519, -12.133, -1.775], [0.0, -6.005, -1.775], [-4.557, -1.787, -1.445], [-3.038, -7.915, -1.445], [-1.519, -1.787, -1.445], [0.0, -7.915, -1.445], [-4.557, -8.908, -1.156], [-3.038, -2.78, -1.156], [-1.519, -8.908, -1.156], [0.0, -2.78, -1.156], [-4.557, -5.652, -0.616], [-3.038, -11.78, -0.616], [-1.519, -5.652, -0.616], [0.0, -11.78, -0.616], [-4.557, -9.376, 0.616], [-3.038, -3.248, 0.616], [-1.519, -9.376, 0.616], [0.0, -3.248, 0.616], [-4.557, -6.119, 1.156], [-3.038, -12.247, 1.156], [-1.519, -6.119, 1.156], [0.0, -12.247, 1.156], [-4.557, -0.985, 1.445], [-3.038, -7.113, 1.445], [-1.519, -0.985, 1.445], [0.0, -7.113, 1.445], [-4.557, -2.894, 1.775], [-3.038, -9.022, 1.775], [-1.519, -2.894, 1.775], [0.0, -9.022, 1.775], [-4.557, -4.785, 2.462], [-3.038, -10.913, 2.462], [-1.519, -4.785, 2.462], [0.0, -10.913, 2.462], [-4.557, -8.857, 3.178], [-3.038, -2.729, 3.178], [-1.519, -8.857, 3.178], [0.0, -2.729, 3.178], [-4.557, -10.747, 3.866], [-3.038, -4.619, 3.866], [-1.519, -10.747, 3.866], [0.0, -4.619, 3.866], [-4.557, -0.401, 4.196], [-3.038, -6.529, 4.196], [-1.519, -0.401, 4.196], [0.0, -6.529, 4.196], [-4.557, -7.522, 4.484], [-3.038, -1.394, 4.484], [-1.519, -7.522, 4.484], [0.0, -1.394, 4.484], [-4.556, -4.247, 5.027], [-3.039, -10.376, 5.028], [-1.517, -4.247, 5.027], [-0.001, -10.376, 5.028], [-4.538, -7.97, 6.273], [-3.056, -1.84, 6.275], [-1.501, -7.97, 6.274], [-0.018, -1.84, 6.274], [-3.043, -10.861, 6.784], [-0.004, -10.861, 6.784], [-4.549, -4.732, 6.783], [-1.511, -4.732, 6.783], [-6.067, -5.704, 7.119], [-3.028, -5.704, 7.12], [-4.564, -11.832, 7.123], [-1.526, -11.832, 7.123], [-3.011, -7.605, 7.419], [-6.049, -7.605, 7.418], [-4.585, -1.478, 7.42], [-1.546, -1.477, 7.421], [-4.599, -3.397, 8.092], [-6.034, -9.525, 8.093], [-1.562, -3.397, 8.092], [-2.995, -9.525, 8.092], [-4.489, -7.465, 8.851], [-1.45, -7.465, 8.85], [-0.071, -1.336, 8.856], [-3.109, -1.336, 8.855], [-4.437, -9.374, 9.445], [-1.399, -9.374, 9.446], [-3.159, -3.247, 9.447], [-0.121, -3.247, 9.447], [-3.024, -5.165, 9.901], [-6.062, -5.165, 9.901], [-1.534, -11.29, 9.909], [-4.572, -11.29, 9.909], [-1.476, -6.21, 10.272], [-4.514, -6.209, 10.272], [-3.083, -0.082, 10.278], [-0.044, -0.082, 10.279], [-4.731, -2.981, 10.682], [-1.692, -2.98, 10.683], [-2.863, -9.1, 10.683], [-5.9, -9.1, 10.683], [-5.213, -1.582, 11.944], [-2.18, -1.583, 11.945], [-5.405, -7.705, 11.948], [-2.366, -7.706, 11.948], [-5.315, -10.501, 12.016], [-2.279, -10.5, 12.017], [-5.303, -4.382, 12.02], [-2.263, -4.381, 12.02], [-0.692, 0.036, 13.188], [-3.731, 0.037, 13.19], [-3.847, -6.092, 13.201], [-0.809, -6.092, 13.201], [-0.729, -2.969, 13.546], [-0.771, -9.098, 13.548], [-3.769, -2.972, 13.547], [-3.811, -9.097, 13.548], [-2.262, -10.76, 14.786], [-2.276, -4.629, 14.791], [-5.317, -4.63, 14.791], [-5.302, -10.761, 14.786], [-2.254, -1.365, 14.832], [-2.287, -7.495, 14.837], [-5.291, -1.364, 14.832], [-5.325, -7.494, 14.838], [-3.786, -3.002, 16.263], [-3.783, -12.174, 16.285], [-3.794, -9.134, 16.263], [-3.795, -6.046, 16.287], [-0.747, -3.0, 16.263], [-0.746, -12.176, 16.284], [-0.755, -9.132, 16.263], [-0.757, -6.048, 16.288], [-5.31, -4.524, 17.71], [-5.302, -1.459, 17.71], [-5.31, -10.654, 17.71], [-5.312, -7.589, 17.71], [-2.269, -4.524, 17.71], [-2.266, -1.459, 17.71], [-2.269, -10.654, 17.71], [-2.277, -7.589, 17.71], [-3.783, -3.003, 19.133], [-3.785, -12.174, 19.158], [-3.796, -9.132, 19.133], [-3.794, -6.046, 19.157], [-0.745, -3.0, 19.133], [-0.747, -12.176, 19.157], [-0.757, -9.129, 19.132], [-0.756, -6.049, 19.157]]}, "structure_relaxed_in_r2scan": {"lattice_angstrom": [[-6.077, 0.0, 0.0], [0.0, -12.256, 0.0], [-3.029, -0.117, 35.41]], "species": ["Cu", "Cu", "Cu", "Cu", "Cu", "Cu", "Cu", "Cu", "Pd", "Pd", "Pd", "Pd", "Pd", "Pd", "Pd", "Pd", "Cu", "Cu", "Cu", "Cu", "Cu", "Cu", "Cu", "Cu", "O", "O", "O", "O", "Ga", "Ga", "Ga", "Ga", "O", "O", "O", "O", "Ga", "Ga", "Ga", "Ga", "O", "O", "O", "O", "O", "O", "O", "O", "Ga", "Ga", "Ga", "Ga", "O", "O", "O", "O", "Ga", "Ga", "Ga", "Ga", "O", "O", "O", "O", "O", "O", "O", "O", "Ga", "Ga", "Ga", "Ga", "O", "O", "O", "O", "Ga", "Ga", "Ga", "Ga", "O", "O", "O", "O", "O", "O", "O", "O", "Ga", "Ga", "Ga", "Ga", "O", "O", "O", "O", "Ga", "Ga", "Ga", "Ga", "O", "O", "O", "O", "O", "O", "O", "O", "Ga", "Ga", "Ga", "Ga", "O", "O", "O", "O", "Ga", "Ga", "Ga", "Ga", "O", "O", "O", "O", "O", "O", "O", "O", "Ga", "Ga", "Ga", "Ga", "O", "O", "O", "O", "Ga", "Ga", "Ga", "Ga", "O", "O", "O", "O", "O", "O", "O", "O", "Ga", "Ga", "Ga", "Ga", "O", "O", "O", "O", "Ga", "Ga", "Ga", "Ga", "O", "O", "O", "O", "O", "O", "O", "O", "Ga", "Ga", "Ga", "Ga", "O", "O", "O", "O", "Ga", "Ga", "Ga", "Ga", "O", "O", "O", "O", "Cu", "Cu", "Cu", "Cu", "Cu", "Cu", "Cu", "Cu", "Pd", "Pd", "Pd", "Pd", "Pd", "Pd", "Pd", "Pd", "Cu", "Cu", "Cu", "Cu", "Cu", "Cu", "Cu", "Cu", "Pd", "Pd", "Pd", "Pd", "Pd", "Pd", "Pd", "Pd", "Cu", "Cu", "Cu", "Cu", "Cu", "Cu", "Cu", "Cu", "Pd", "Pd", "Pd", "Pd", "Pd", "Pd", "Pd", "Pd"], "cartesian_positions_angstrom": [[-2.256, -1.415, -14.846], [-5.295, -1.415, -14.845], [-5.344, -7.543, -14.846], [-2.305, -7.543, -14.846], [-2.281, -4.302, -14.793], [-5.317, -4.302, -14.793], [-2.283, -10.429, -14.793], [-5.319, -10.43, -14.793], [-3.759, -12.088, -13.552], [-0.802, -5.959, -13.553], [-3.841, -5.961, -13.552], [-0.722, -12.087, -13.552], [-3.745, -2.822, -13.203], [-0.708, -2.824, -13.205], [-3.855, -8.95, -13.203], [-0.816, -8.952, -13.204], [-5.345, -4.552, -12.049], [-2.308, -4.553, -12.05], [-5.292, -10.681, -12.049], [-2.254, -10.68, -12.049], [-5.197, -1.186, -11.945], [-2.403, -7.314, -11.944], [-2.155, -1.186, -11.944], [-5.445, -7.314, -11.944], [-2.853, -5.904, -10.659], [-4.744, -12.033, -10.659], [-1.706, -12.033, -10.659], [-5.892, -5.904, -10.659], [-4.525, -8.813, -10.295], [-1.487, -8.813, -10.294], [-0.033, -2.686, -10.294], [-3.071, -2.686, -10.294], [-3.037, -9.852, -9.878], [-6.075, -9.852, -9.877], [-1.522, -3.724, -9.876], [-4.56, -3.724, -9.876], [-0.138, -11.762, -9.45], [-4.421, -5.634, -9.45], [-1.382, -5.634, -9.45], [-3.176, -11.762, -9.45], [-1.448, -7.549, -8.836], [-4.487, -7.548, -8.836], [-0.072, -1.42, -8.835], [-3.109, -1.42, -8.836], [-1.563, -11.617, -8.076], [-6.033, -5.49, -8.075], [-4.602, -11.617, -8.075], [-2.995, -5.489, -8.075], [-3.006, -7.406, -7.435], [-4.591, -1.278, -7.435], [-6.044, -7.406, -7.434], [-1.553, -1.278, -7.434], [-3.027, -9.304, -7.09], [-6.065, -9.304, -7.09], [-4.569, -3.176, -7.089], [-1.531, -3.176, -7.089], [-4.548, -10.279, -6.785], [-0.01, -4.152, -6.785], [-1.509, -10.28, -6.785], [-3.049, -4.151, -6.785], [-4.536, -7.053, -6.262], [-3.06, -0.925, -6.262], [-1.498, -7.054, -6.262], [-0.021, -0.925, -6.262], [-4.556, -10.762, -5.017], [-3.04, -4.634, -5.017], [-1.518, -10.762, -5.017], [-0.002, -4.634, -5.017], [-4.557, -7.505, -4.484], [-3.038, -1.377, -4.484], [-1.519, -7.505, -4.484], [0.0, -1.377, -4.484], [-4.557, -2.371, -4.196], [-3.038, -8.498, -4.196], [-1.519, -2.371, -4.196], [0.0, -8.498, -4.196], [-4.557, -4.28, -3.866], [-3.038, -10.408, -3.866], [-1.519, -4.28, -3.866], [0.0, -10.408, -3.866], [-4.557, -6.171, -3.178], [-3.038, -0.043, -3.178], [-1.519, -6.171, -3.178], [0.0, -0.043, -3.178], [-4.557, -10.242, -2.462], [-3.038, -4.115, -2.462], [-1.519, -10.242, -2.462], [0.0, -4.115, -2.462], [-4.557, -12.133, -1.775], [-3.038, -6.005, -1.775], [-1.519, -12.133, -1.775], [0.0, -6.005, -1.775], [-4.557, -1.787, -1.445], [-3.038, -7.915, -1.445], [-1.519, -1.787, -1.445], [0.0, -7.915, -1.445], [-4.557, -8.908, -1.156], [-3.038, -2.78, -1.156], [-1.519, -8.908, -1.156], [0.0, -2.78, -1.156], [-4.557, -5.652, -0.616], [-3.038, -11.78, -0.616], [-1.519, -5.652, -0.616], [0.0, -11.78, -0.616], [-4.557, -9.376, 0.616], [-3.038, -3.248, 0.616], [-1.519, -9.376, 0.616], [0.0, -3.248, 0.616], [-4.557, -6.119, 1.156], [-3.038, -12.247, 1.156], [-1.519, -6.119, 1.156], [0.0, -12.247, 1.156], [-4.557, -0.985, 1.445], [-3.038, -7.113, 1.445], [-1.519, -0.985, 1.445], [0.0, -7.113, 1.445], [-4.557, -2.894, 1.775], [-3.038, -9.022, 1.775], [-1.519, -2.894, 1.775], [0.0, -9.022, 1.775], [-4.557, -4.785, 2.462], [-3.038, -10.913, 2.462], [-1.519, -4.785, 2.462], [0.0, -10.913, 2.462], [-4.557, -8.857, 3.178], [-3.038, -2.729, 3.178], [-1.519, -8.857, 3.178], [0.0, -2.729, 3.178], [-4.557, -10.747, 3.866], [-3.038, -4.619, 3.866], [-1.519, -10.747, 3.866], [0.0, -4.619, 3.866], [-4.557, -0.401, 4.196], [-3.038, -6.529, 4.196], [-1.519, -0.401, 4.196], [0.0, -6.529, 4.196], [-4.557, -7.522, 4.484], [-3.038, -1.394, 4.484], [-1.519, -7.522, 4.484], [0.0, -1.394, 4.484], [-4.556, -4.266, 5.018], [-3.04, -10.395, 5.018], [-1.517, -4.266, 5.018], [-0.002, -10.395, 5.018], [-4.536, -7.974, 6.262], [-3.059, -1.844, 6.263], [-1.497, -7.974, 6.262], [-0.021, -1.844, 6.263], [-3.048, -10.876, 6.786], [-0.01, -10.876, 6.786], [-4.547, -4.748, 6.786], [-1.508, -4.748, 6.786], [-6.064, -5.724, 7.09], [-3.026, -5.724, 7.089], [-4.569, -11.851, 7.092], [-1.53, -11.852, 7.092], [-3.004, -7.622, 7.435], [-6.043, -7.622, 7.435], [-4.59, -1.494, 7.436], [-1.552, -1.494, 7.436], [-4.601, -3.41, 8.077], [-6.032, -9.539, 8.077], [-1.562, -3.411, 8.077], [-2.994, -9.538, 8.077], [-4.486, -7.48, 8.836], [-1.448, -7.479, 8.836], [-0.07, -1.352, 8.838], [-3.108, -1.351, 8.838], [-4.419, -9.394, 9.453], [-1.38, -9.394, 9.452], [-3.174, -3.267, 9.452], [-0.136, -3.267, 9.453], [-3.037, -5.177, 9.876], [-6.075, -5.177, 9.876], [-1.52, -11.304, 9.882], [-4.558, -11.304, 9.882], [-1.487, -6.214, 10.294], [-4.525, -6.214, 10.294], [-3.07, -0.088, 10.298], [-0.032, -0.088, 10.298], [-4.742, -2.998, 10.661], [-1.704, -2.998, 10.661], [-2.85, -9.122, 10.662], [-5.889, -9.122, 10.662], [-5.186, -1.588, 11.946], [-2.15, -1.589, 11.947], [-5.434, -7.714, 11.948], [-2.398, -7.714, 11.947], [-5.338, -10.475, 12.05], [-2.299, -10.476, 12.05], [-5.284, -4.351, 12.052], [-2.245, -4.351, 12.052], [-0.699, 0.049, 13.204], [-3.738, 0.05, 13.204], [-3.846, -6.078, 13.21], [-0.808, -6.079, 13.209], [-0.713, -2.942, 13.555], [-0.793, -9.07, 13.555], [-3.752, -2.944, 13.555], [-3.831, -9.071, 13.555], [-2.271, -10.73, 14.795], [-2.272, -4.6, 14.798], [-5.312, -4.6, 14.798], [-5.31, -10.73, 14.795], [-2.248, -1.359, 14.846], [-2.297, -7.489, 14.85], [-5.286, -1.359, 14.847], [-5.335, -7.489, 14.849], [-3.786, -2.989, 16.279], [-3.784, -12.158, 16.276], [-3.797, -9.12, 16.279], [-3.798, -6.03, 16.276], [-0.748, -2.988, 16.279], [-0.747, -12.159, 16.276], [-0.758, -9.119, 16.279], [-0.76, -6.031, 16.277], [-5.311, -4.51, 17.706], [-5.304, -1.446, 17.707], [-5.311, -10.639, 17.706], [-5.315, -7.575, 17.706], [-2.272, -4.51, 17.706], [-2.267, -1.446, 17.707], [-2.272, -10.639, 17.706], [-2.278, -7.575, 17.706], [-3.785, -2.99, 19.136], [-3.786, -12.157, 19.134], [-3.798, -9.119, 19.136], [-3.796, -6.029, 19.133], [-0.746, -2.989, 19.136], [-0.748, -12.158, 19.134], [-0.759, -9.118, 19.136], [-0.758, -6.03, 19.133]]}}, {"contact_face": "(100)", "contact_strains_percent": [-1.0, -5.9], "area_angstrom2": 74.5, "formula": "Cu37Ga64O96Pd44", "electron_barrier_eV": 1.46, "hole_barrier_eV": 2.73, "interface_energy_J_per_m2": 1.88, "k_mesh": [4, 2, 1], "largest_force_eV_per_angstrom": 0.109, "relaxation_settled": true, "thickest_mixed_layer_angstrom": 0.0, "contact_atoms": 81, "contact_atoms_over_3.6_angstrom_from_the_semiconductors": 58, "structure_from_the_learned_potential": {"lattice_angstrom": [[-1.519, 6.128, 0.0], [-12.153, 0.0, 0.0], [-4.931, 2.946, 37.449]], "species": ["Pd", "Pd", "Pd", "Pd", "Pd", "Pd", "Pd", "Pd", "Pd", "Cu", "Cu", "Cu", "Cu", "Cu", "Cu", "Cu", "Cu", "Cu", "Pd", "Pd", "Pd", "Pd", "Pd", "Pd", "Pd", "Pd", "Pd", "O", "O", "O", "O", "Ga", "Ga", "Ga", "Ga", "O", "O", "O", "O", "Ga", "Ga", "Ga", "Ga", "O", "O", "O", "O", "O", "O", "O", "O", "Ga", "Ga", "Ga", "Ga", "O", "O", "O", "O", "Ga", "Ga", "Ga", "Ga", "O", "O", "O", "O", "O", "O", "O", "O", "Ga", "Ga", "Ga", "Ga", "O", "O", "O", "O", "Ga", "Ga", "Ga", "Ga", "O", "O", "O", "O", "O", "O", "O", "O", "Ga", "Ga", "Ga", "Ga", "O", "O", "O", "O", "Ga", "Ga", "Ga", "Ga", "O", "O", "O", "O", "O", "O", "O", "O", "Ga", "Ga", "Ga", "Ga", "O", "O", "O", "O", "Ga", "Ga", "Ga", "Ga", "O", "O", "O", "O", "O", "O", "O", "O", "Ga", "Ga", "Ga", "Ga", "O", "O", "O", "O", "Ga", "Ga", "Ga", "Ga", "O", "O", "O", "O", "O", "O", "O", "O", "Ga", "Ga", "Ga", "Ga", "O", "O", "O", "O", "Ga", "Ga", "Ga", "Ga", "O", "O", "O", "O", "O", "O", "O", "O", "Ga", "Ga", "Ga", "Ga", "O", "O", "O", "O", "Ga", "Ga", "Ga", "Ga", "O", "O", "O", "O", "Pd", "Pd", "Cu", "Pd", "Pd", "Pd", "Pd", "Pd", "Pd", "Cu", "Cu", "Cu", "Cu", "Cu", "Cu", "Cu", "Cu", "Cu", "Pd", "Pd", "Pd", "Pd", "Pd", "Pd", "Pd", "Pd", "Pd", "Cu", "Cu", "Cu", "Cu", "Cu", "Cu", "Cu", "Cu", "Cu", "Pd", "Pd", "Pd", "Pd", "Pd", "Pd", "Pd", "Pd", "Pd", "Cu", "Cu", "Cu", "Cu", "Cu", "Cu", "Cu", "Cu", "Cu"], "cartesian_positions_angstrom": [[-9.175, 5.041, -15.628], [-6.416, 4.437, -15.629], [-3.605, 3.772, -15.61], [-12.782, 3.037, -15.582], [-1.384, 0.346, -15.525], [-12.043, 5.718, -15.526], [-9.822, 2.302, -15.492], [-7.026, 1.686, -15.479], [-4.265, 1.06, -15.469], [-1.769, 4.729, -14.049], [-11.698, 1.329, -14.038], [-2.475, 2.148, -14.007], [-10.893, 4.024, -13.974], [-4.73, 5.407, -13.956], [-8.673, 0.485, -13.921], [-5.386, 2.883, -13.877], [-7.546, 5.999, -13.87], [-8.073, 3.461, -13.861], [-1.381, 0.368, -12.594], [-4.256, 1.106, -12.504], [-12.116, 5.704, -12.539], [-9.907, 2.241, -12.49], [-12.814, 3.088, -12.461], [-7.073, 1.682, -12.357], [-3.501, 3.816, -12.333], [-6.351, 4.459, -12.055], [-9.298, 4.828, -12.049], [-7.575, 0.27, -10.694], [-4.557, 0.075, -10.684], [-10.624, 0.136, -10.611], [-1.506, 0.099, -10.609], [-10.611, 3.458, -10.253], [-7.611, 3.384, -10.192], [-4.609, 3.38, -10.172], [-1.599, 3.399, -10.182], [-12.148, 2.44, -9.96], [-9.128, 2.39, -9.836], [-3.08, 2.353, -9.816], [-6.09, 2.356, -9.78], [-12.147, 0.489, -9.502], [-3.03, 0.433, -9.491], [-9.112, 0.48, -9.484], [-6.067, 0.444, -9.472], [-10.626, 4.702, -8.847], [-7.61, 4.689, -8.826], [-1.536, 4.679, -8.835], [-4.571, 4.679, -8.816], [-4.556, 0.61, -8.104], [-7.606, 0.617, -8.094], [-10.651, 0.626, -8.101], [-1.509, 0.627, -8.099], [-12.158, 4.846, -7.43], [-9.119, 4.842, -7.414], [-3.037, 4.848, -7.414], [-6.076, 4.84, -7.403], [-12.155, 2.936, -7.134], [-9.114, 2.938, -7.095], [-3.042, 2.94, -7.091], [-6.077, 2.939, -7.076], [-4.557, 1.945, -6.791], [-7.597, 1.949, -6.787], [-10.638, 1.957, -6.792], [-1.521, 1.955, -6.79], [-1.517, 5.207, -6.266], [-10.641, 5.204, -6.269], [-7.598, 5.216, -6.263], [-4.555, 5.222, -6.261], [-10.636, 1.482, -5.026], [-7.598, 1.473, -5.021], [-4.557, 1.473, -5.023], [-1.516, 1.481, -5.024], [-1.519, 4.751, -4.484], [-10.634, 4.751, -4.484], [-7.596, 4.751, -4.484], [-4.557, 4.751, -4.484], [-12.153, 3.757, -4.196], [-9.115, 3.757, -4.196], [-6.076, 3.757, -4.196], [-3.038, 3.757, -4.196], [-12.153, 1.848, -3.866], [-9.115, 1.848, -3.866], [-6.076, 1.848, -3.866], [-3.038, 1.848, -3.866], [-1.519, 6.085, -3.178], [-10.634, 6.085, -3.178], [-7.596, 6.085, -3.178], [-4.557, 6.085, -3.178], [-10.634, 2.013, -2.462], [-7.596, 2.013, -2.462], [-4.557, 2.013, -2.462], [-1.519, 2.013, -2.462], [-10.634, 0.123, -1.775], [-7.596, 0.123, -1.775], [-4.557, 0.123, -1.775], [-1.519, 0.123, -1.775], [-12.153, 4.341, -1.445], [-9.115, 4.341, -1.445], [-6.076, 4.341, -1.445], [-3.038, 4.341, -1.445], [-10.634, 3.348, -1.156], [-7.596, 3.348, -1.156], [-4.557, 3.348, -1.156], [-1.519, 3.348, -1.156], [-12.153, 0.476, -0.616], [-9.115, 0.476, -0.616], [-6.076, 0.476, -0.616], [-3.038, 0.476, -0.616], [-10.634, 2.88, 0.616], [-7.596, 2.88, 0.616], [-4.557, 2.88, 0.616], [-1.519, 2.88, 0.616], [-12.153, 0.008, 1.156], [-9.115, 0.008, 1.156], [-6.076, 0.008, 1.156], [-3.038, 0.008, 1.156], [-12.153, 5.143, 1.445], [-9.115, 5.143, 1.445], [-6.076, 5.143, 1.445], [-3.038, 5.143, 1.445], [-12.153, 3.233, 1.775], [-9.115, 3.233, 1.775], [-6.076, 3.233, 1.775], [-3.038, 3.233, 1.775], [-12.153, 1.343, 2.462], [-9.115, 1.343, 2.462], [-6.076, 1.343, 2.462], [-3.038, 1.343, 2.462], [-10.634, 3.399, 3.178], [-7.596, 3.399, 3.178], [-4.557, 3.399, 3.178], [-1.519, 3.399, 3.178], [-10.634, 1.509, 3.866], [-7.596, 1.509, 3.866], [-4.557, 1.509, 3.866], [-1.519, 1.509, 3.866], [-12.153, 5.727, 4.196], [-9.115, 5.727, 4.196], [-6.076, 5.727, 4.196], [-3.038, 5.727, 4.196], [-10.634, 4.734, 4.484], [-7.596, 4.734, 4.484], [-4.557, 4.734, 4.484], [-1.519, 4.734, 4.484], [-12.152, 1.885, 5.024], [-9.112, 1.88, 5.025], [-6.079, 1.876, 5.025], [-3.038, 1.88, 5.026], [-10.628, 4.276, 6.271], [-7.598, 4.284, 6.27], [-4.558, 4.267, 6.261], [-1.519, 4.265, 6.26], [-6.075, 1.4, 6.79], [-9.11, 1.406, 6.792], [-3.038, 1.404, 6.792], [-12.149, 1.407, 6.79], [-10.631, 0.414, 7.077], [-4.556, 0.412, 7.092], [-1.515, 0.418, 7.093], [-7.596, 0.419, 7.132], [-3.038, 4.639, 7.401], [-12.152, 4.639, 7.406], [-6.077, 4.634, 7.415], [-9.111, 4.637, 7.43], [-6.083, 2.736, 8.092], [-3.036, 2.742, 8.099], [-9.098, 2.736, 8.101], [-12.149, 2.74, 8.103], [-4.543, 4.81, 8.814], [-1.498, 4.787, 8.813], [-7.596, 4.8, 8.857], [-10.64, 4.777, 8.858], [-4.56, 2.924, 9.488], [-1.53, 2.91, 9.48], [-7.608, 2.868, 9.499], [-10.658, 2.889, 9.494], [-10.632, 0.976, 9.772], [-4.503, 1.0, 9.802], [-1.483, 0.997, 9.832], [-7.586, 0.923, 9.925], [-7.506, 6.096, 10.186], [-4.498, 6.097, 10.177], [-13.627, 6.079, 10.172], [-10.655, 6.068, 10.222], [-6.09, 3.251, 10.591], [-9.142, 3.11, 10.653], [-3.037, 3.315, 10.658], [-12.187, 3.094, 10.743], [-11.96, 4.806, 12.028], [-2.711, 5.203, 12.122], [-0.464, 1.891, 12.269], [-5.568, 5.89, 12.379], [-9.792, 1.32, 12.395], [-6.893, 0.514, 12.44], [-9.14, 4.03, 12.462], [-3.31, 2.462, 12.527], [-6.209, 3.238, 12.584], [-11.624, 0.177, 13.781], [-2.096, 0.738, 13.831], [-1.48, 3.631, 13.831], [-11.034, 3.043, 13.861], [-10.345, 5.691, 13.922], [-4.363, 4.283, 13.96], [-8.058, 2.273, 13.997], [-5.119, 1.464, 14.009], [-7.356, 4.992, 14.034], [-3.272, 2.514, 15.439], [-9.897, 1.267, 15.466], [-9.217, 3.997, 15.51], [-0.503, 1.888, 15.471], [-6.214, 3.253, 15.508], [-2.63, 5.266, 15.564], [-5.468, 5.95, 15.556], [-6.97, 0.562, 15.551], [-12.046, 4.658, 15.57], [-1.613, 3.521, 17.147], [-4.416, 4.198, 17.109], [-7.331, 4.978, 17.072], [-10.27, 5.728, 17.106], [-11.582, 0.251, 17.156], [-2.229, 0.87, 17.152], [-5.092, 1.552, 17.091], [-8.064, 2.287, 17.073], [-10.934, 2.917, 17.119], [-2.703, 5.255, 18.715], [-5.565, 5.955, 18.724], [-6.924, 0.584, 18.683], [-9.796, 1.265, 18.72], [-0.497, 1.886, 18.774], [-3.365, 2.534, 18.767], [-6.241, 3.272, 18.693], [-9.123, 3.999, 18.638], [-11.997, 4.629, 18.662], [-1.561, 3.606, 20.316], [-4.452, 4.244, 20.355], [-7.4, 4.982, 20.305], [-10.244, 5.642, 20.26], [-11.541, 0.123, 20.275], [-2.242, 0.801, 20.326], [-5.168, 1.581, 20.334], [-8.059, 2.345, 20.28], [-10.864, 3.014, 20.274]]}, "structure_relaxed_in_r2scan": {"lattice_angstrom": [[-1.519, 6.128, 0.0], [-12.153, 0.0, 0.0], [-4.975, 2.966, 37.415]], "species": ["Pd", "Pd", "Pd", "Pd", "Pd", "Pd", "Pd", "Pd", "Pd", "Cu", "Cu", "Cu", "Cu", "Cu", "Cu", "Cu", "Cu", "Cu", "Pd", "Pd", "Pd", "Pd", "Pd", "Pd", "Pd", "Pd", "Pd", "O", "O", "O", "O", "Ga", "Ga", "Ga", "Ga", "O", "O", "O", "O", "Ga", "Ga", "Ga", "Ga", "O", "O", "O", "O", "O", "O", "O", "O", "Ga", "Ga", "Ga", "Ga", "O", "O", "O", "O", "Ga", "Ga", "Ga", "Ga", "O", "O", "O", "O", "O", "O", "O", "O", "Ga", "Ga", "Ga", "Ga", "O", "O", "O", "O", "Ga", "Ga", "Ga", "Ga", "O", "O", "O", "O", "O", "O", "O", "O", "Ga", "Ga", "Ga", "Ga", "O", "O", "O", "O", "Ga", "Ga", "Ga", "Ga", "O", "O", "O", "O", "O", "O", "O", "O", "Ga", "Ga", "Ga", "Ga", "O", "O", "O", "O", "Ga", "Ga", "Ga", "Ga", "O", "O", "O", "O", "O", "O", "O", "O", "Ga", "Ga", "Ga", "Ga", "O", "O", "O", "O", "Ga", "Ga", "Ga", "Ga", "O", "O", "O", "O", "O", "O", "O", "O", "Ga", "Ga", "Ga", "Ga", "O", "O", "O", "O", "Ga", "Ga", "Ga", "Ga", "O", "O", "O", "O", "O", "O", "O", "O", "Ga", "Ga", "Ga", "Ga", "O", "O", "O", "O", "Ga", "Ga", "Ga", "Ga", "O", "O", "O", "O", "Pd", "Pd", "Cu", "Pd", "Pd", "Pd", "Pd", "Pd", "Pd", "Cu", "Cu", "Cu", "Cu", "Cu", "Cu", "Cu", "Cu", "Cu", "Pd", "Pd", "Pd", "Pd", "Pd", "Pd", "Pd", "Pd", "Pd", "Cu", "Cu", "Cu", "Cu", "Cu", "Cu", "Cu", "Cu", "Cu", "Pd", "Pd", "Pd", "Pd", "Pd", "Pd", "Pd", "Pd", "Pd", "Cu", "Cu", "Cu", "Cu", "Cu", "Cu", "Cu", "Cu", "Cu"], "cartesian_positions_angstrom": [[-9.156, 5.024, -15.624], [-6.388, 4.42, -15.628], [-3.572, 3.754, -15.607], [-12.745, 3.019, -15.586], [-1.346, 0.331, -15.504], [-12.021, 5.706, -15.523], [-9.794, 2.292, -15.466], [-7.0, 1.674, -15.459], [-4.229, 1.057, -15.44], [-1.725, 4.697, -14.065], [-11.663, 1.324, -14.037], [-2.423, 2.14, -14.015], [-10.873, 4.015, -13.974], [-4.699, 5.38, -13.973], [-8.651, 0.477, -13.924], [-5.368, 2.879, -13.864], [-7.51, 5.985, -13.885], [-8.046, 3.457, -13.856], [-1.345, 0.335, -12.585], [-4.197, 1.105, -12.496], [-12.096, 5.698, -12.521], [-9.878, 2.226, -12.459], [-12.764, 3.065, -12.444], [-7.042, 1.662, -12.331], [-3.431, 3.8, -12.332], [-6.283, 4.484, -12.04], [-9.273, 4.833, -12.037], [-7.582, 0.259, -10.668], [-4.571, 0.085, -10.672], [-10.633, 0.168, -10.607], [-1.522, 0.133, -10.599], [-10.635, 3.476, -10.265], [-7.635, 3.419, -10.229], [-4.63, 3.395, -10.195], [-1.622, 3.398, -10.193], [-12.164, 2.448, -9.939], [-9.145, 2.398, -9.866], [-3.11, 2.36, -9.804], [-6.12, 2.368, -9.797], [-12.158, 0.501, -9.503], [-3.045, 0.444, -9.492], [-9.121, 0.495, -9.478], [-6.077, 0.46, -9.463], [-10.643, 4.712, -8.84], [-7.621, 4.695, -8.821], [-1.546, 4.688, -8.836], [-4.579, 4.686, -8.813], [-4.571, 0.621, -8.096], [-7.617, 0.63, -8.086], [-10.658, 0.639, -8.096], [-1.52, 0.637, -8.094], [-12.165, 4.858, -7.438], [-9.126, 4.856, -7.421], [-3.043, 4.86, -7.423], [-6.083, 4.851, -7.412], [-12.163, 2.949, -7.122], [-9.122, 2.949, -7.101], [-3.047, 2.953, -7.082], [-6.082, 2.949, -7.078], [-4.562, 1.962, -6.793], [-7.604, 1.968, -6.788], [-10.645, 1.972, -6.793], [-1.527, 1.969, -6.791], [-1.521, 5.204, -6.265], [-10.646, 5.199, -6.267], [-7.603, 5.208, -6.261], [-4.561, 5.216, -6.26], [-10.636, 1.498, -5.026], [-7.599, 1.491, -5.022], [-4.558, 1.489, -5.023], [-1.518, 1.495, -5.023], [-1.519, 4.751, -4.484], [-10.634, 4.751, -4.484], [-7.596, 4.751, -4.484], [-4.557, 4.751, -4.484], [-12.153, 3.757, -4.196], [-9.115, 3.757, -4.196], [-6.076, 3.757, -4.196], [-3.038, 3.757, -4.196], [-12.153, 1.848, -3.866], [-9.115, 1.848, -3.866], [-6.076, 1.848, -3.866], [-3.038, 1.848, -3.866], [-1.519, 6.085, -3.178], [-10.634, 6.085, -3.178], [-7.596, 6.085, -3.178], [-4.557, 6.085, -3.178], [-10.634, 2.013, -2.462], [-7.596, 2.013, -2.462], [-4.557, 2.013, -2.462], [-1.519, 2.013, -2.462], [-10.634, 0.123, -1.775], [-7.596, 0.123, -1.775], [-4.557, 0.123, -1.775], [-1.519, 0.123, -1.775], [-12.153, 4.341, -1.445], [-9.115, 4.341, -1.445], [-6.076, 4.341, -1.445], [-3.038, 4.341, -1.445], [-10.634, 3.348, -1.156], [-7.596, 3.348, -1.156], [-4.557, 3.348, -1.156], [-1.519, 3.348, -1.156], [-12.153, 0.476, -0.616], [-9.115, 0.476, -0.616], [-6.076, 0.476, -0.616], [-3.038, 0.476, -0.616], [-10.634, 2.88, 0.616], [-7.596, 2.88, 0.616], [-4.557, 2.88, 0.616], [-1.519, 2.88, 0.616], [-12.153, 0.008, 1.156], [-9.115, 0.008, 1.156], [-6.076, 0.008, 1.156], [-3.038, 0.008, 1.156], [-12.153, 5.143, 1.445], [-9.115, 5.143, 1.445], [-6.076, 5.143, 1.445], [-3.038, 5.143, 1.445], [-12.153, 3.233, 1.775], [-9.115, 3.233, 1.775], [-6.076, 3.233, 1.775], [-3.038, 3.233, 1.775], [-12.153, 1.343, 2.462], [-9.115, 1.343, 2.462], [-6.076, 1.343, 2.462], [-3.038, 1.343, 2.462], [-10.634, 3.399, 3.178], [-7.596, 3.399, 3.178], [-4.557, 3.399, 3.178], [-1.519, 3.399, 3.178], [-10.634, 1.509, 3.866], [-7.596, 1.509, 3.866], [-4.557, 1.509, 3.866], [-1.519, 1.509, 3.866], [-12.153, 5.727, 4.196], [-9.115, 5.727, 4.196], [-6.076, 5.727, 4.196], [-3.038, 5.727, 4.196], [-10.634, 4.734, 4.484], [-7.596, 4.734, 4.484], [-4.557, 4.734, 4.484], [-1.519, 4.734, 4.484], [-12.15, 1.865, 5.024], [-9.111, 1.86, 5.025], [-6.078, 1.86, 5.025], [-3.037, 1.864, 5.025], [-10.62, 4.281, 6.268], [-7.591, 4.286, 6.269], [-4.553, 4.267, 6.259], [-1.509, 4.268, 6.257], [-6.068, 1.386, 6.793], [-9.103, 1.386, 6.793], [-3.033, 1.391, 6.796], [-12.144, 1.388, 6.791], [-10.624, 0.404, 7.091], [-4.549, 0.4, 7.084], [-1.51, 0.405, 7.085], [-7.587, 0.405, 7.129], [-3.03, 4.627, 7.407], [-12.141, 4.625, 7.414], [-6.069, 4.622, 7.426], [-9.1, 4.624, 7.44], [-6.074, 2.722, 8.09], [-3.02, 2.734, 8.096], [-9.084, 2.72, 8.094], [-12.131, 2.725, 8.097], [-4.532, 4.804, 8.811], [-1.482, 4.784, 8.806], [-7.575, 4.79, 8.858], [-10.62, 4.762, 8.848], [-4.54, 2.919, 9.496], [-1.513, 2.903, 9.481], [-7.592, 2.847, 9.499], [-10.641, 2.866, 9.484], [-10.599, 0.961, 9.822], [-4.477, 1.002, 9.794], [-1.46, 0.995, 9.817], [-7.568, 0.905, 9.945], [-7.474, 6.087, 10.208], [-4.477, 6.096, 10.191], [-13.615, 6.066, 10.193], [-10.623, 6.02, 10.256], [-6.072, 3.212, 10.589], [-9.129, 3.091, 10.637], [-3.012, 3.32, 10.655], [-12.172, 3.09, 10.72], [-11.981, 4.791, 12.023], [-2.775, 5.145, 12.072], [-0.478, 1.94, 12.301], [-5.62, 5.896, 12.376], [-9.827, 1.349, 12.37], [-6.926, 0.553, 12.436], [-9.156, 4.056, 12.423], [-3.343, 2.441, 12.53], [-6.23, 3.264, 12.578], [-11.654, 0.157, 13.766], [-2.098, 0.701, 13.804], [-1.511, 3.66, 13.848], [-11.038, 3.07, 13.878], [-10.356, 5.692, 13.916], [-4.375, 4.292, 13.975], [-8.092, 2.299, 13.992], [-5.146, 1.463, 14.025], [-7.392, 5.011, 14.045], [-3.29, 2.502, 15.415], [-9.915, 1.274, 15.428], [-9.225, 4.008, 15.519], [-0.525, 1.886, 15.437], [-6.236, 3.263, 15.494], [-2.649, 5.271, 15.572], [-5.482, 5.953, 15.549], [-7.001, 0.579, 15.537], [-12.056, 4.675, 15.568], [-1.623, 3.506, 17.117], [-4.43, 4.188, 17.095], [-7.347, 4.999, 17.061], [-10.291, 5.757, 17.093], [-11.591, 0.274, 17.135], [-2.242, 0.881, 17.14], [-5.113, 1.56, 17.079], [-8.087, 2.286, 17.07], [-10.954, 2.908, 17.092], [-2.705, 5.26, 18.678], [-5.576, 5.961, 18.704], [-6.947, 0.591, 18.679], [-9.823, 1.275, 18.724], [-0.507, 1.895, 18.769], [-3.37, 2.539, 18.757], [-6.26, 3.278, 18.67], [-9.15, 4.006, 18.608], [-12.012, 4.635, 18.629], [-1.574, 3.623, 20.301], [-4.46, 4.25, 20.32], [-7.414, 4.976, 20.282], [-10.263, 5.64, 20.243], [-11.558, 0.116, 20.262], [-2.251, 0.795, 20.3], [-5.182, 1.588, 20.306], [-8.075, 2.365, 20.266], [-10.88, 3.037, 20.269]]}}, {"contact_face": "(100)", "contact_strains_percent": [6.1, -1.2], "area_angstrom2": 74.5, "formula": "Cu39Ga64O96Pd41", "electron_barrier_eV": 1.53, "hole_barrier_eV": 2.66, "interface_energy_J_per_m2": 1.94, "rough_electron_barriers_at_the_semiconductors_upper_and_lower_faces_from_the_field_in_its_middle_eV": [1.7, 1.35], "k_mesh": [4, 2, 1], "largest_force_eV_per_angstrom": 0.088, "relaxation_settled": true, "thickest_mixed_layer_angstrom": 0.0, "contact_atoms": 80, "contact_atoms_over_3.6_angstrom_from_the_semiconductors": 53, "structure_from_the_learned_potential": {"lattice_angstrom": [[-1.519, 6.128, 0.0], [-12.153, 0.0, 0.0], [4.924, -2.048, 37.37]], "species": ["Cu", "Cu", "Cu", "Cu", "Cu", "Cu", "Cu", "Cu", "Pd", "Pd", "Pd", "Pd", "Pd", "Pd", "Pd", "Pd", "Cu", "Cu", "Cu", "Cu", "Cu", "Cu", "Cu", "Pd", "O", "O", "O", "O", "Ga", "Ga", "Ga", "Ga", "O", "O", "O", "O", "Ga", "Ga", "Ga", "Ga", "O", "O", "O", "O", "O", "O", "O", "O", "Ga", "Ga", "Ga", "Ga", "O", "O", "O", "O", "Ga", "Ga", "Ga", "Ga", "O", "O", "O", "O", "O", "O", "O", "O", "Ga", "Ga", "Ga", "Ga", "O", "O", "O", "O", "Ga", "Ga", "Ga", "Ga", "O", "O", "O", "O", "O", "O", "O", "O", "Ga", "Ga", "Ga", "Ga", "O", "O", "O", "O", "Ga", "Ga", "Ga", "Ga", "O", "O", "O", "O", "O", "O", "O", "O", "Ga", "Ga", "Ga", "Ga", "O", "O", "O", "O", "Ga", "Ga", "Ga", "Ga", "O", "O", "O", "O", "O", "O", "O", "O", "Ga", "Ga", "Ga", "Ga", "O", "O", "O", "O", "Ga", "Ga", "Ga", "Ga", "O", "O", "O", "O", "O", "O", "O", "O", "Ga", "Ga", "Ga", "Ga", "O", "O", "O", "O", "Ga", "Ga", "Ga", "Ga", "O", "O", "O", "O", "O", "O", "O", "O", "Ga", "Ga", "Ga", "Ga", "O", "O", "O", "O", "Ga", "Ga", "Ga", "Ga", "O", "O", "O", "O", "Pd", "Pd", "Pd", "Pd", "Pd", "Pd", "Pd", "Pd", "Cu", "Cu", "Cu", "Cu", "Cu", "Cu", "Cu", "Cu", "Pd", "Pd", "Pd", "Pd", "Pd", "Pd", "Pd", "Pd", "Cu", "Cu", "Cu", "Cu", "Cu", "Cu", "Cu", "Cu", "Pd", "Pd", "Pd", "Pd", "Pd", "Pd", "Pd", "Pd", "Cu", "Cu", "Cu", "Cu", "Cu", "Cu", "Cu", "Cu", "Pd", "Pd", "Pd", "Pd", "Pd", "Pd", "Pd", "Pd"], "cartesian_positions_angstrom": [[-2.618, 3.877, -15.122], [-12.003, 4.464, -15.092], [-5.72, 2.895, -14.944], [-9.266, 5.136, -14.968], [-4.819, 0.045, -14.962], [-2.011, 0.729, -14.958], [-8.534, 2.328, -14.879], [-11.274, 1.629, -14.897], [-1.595, 5.72, -13.726], [-4.626, 4.805, -13.702], [-9.501, 0.239, -13.631], [-6.771, 0.948, -13.62], [-3.652, 2.141, -13.596], [-0.931, 2.815, -13.423], [-7.445, 4.116, -13.327], [-10.329, 3.414, -13.268], [-4.692, 0.146, -12.426], [-1.966, 0.727, -12.371], [-5.607, 2.801, -12.202], [-11.314, 1.38, -12.116], [-8.451, 1.984, -12.058], [-9.275, 5.186, -11.968], [-12.169, 4.723, -11.919], [-2.832, 4.197, -11.896], [-10.677, 0.127, -10.71], [-7.64, 0.4, -10.689], [-1.535, -0.005, -10.659], [-4.594, 0.055, -10.579], [-10.619, 3.494, -10.358], [-7.547, 3.608, -10.362], [-1.465, 3.297, -10.123], [-4.359, 3.388, -10.121], [-6.014, 2.506, -10.06], [-9.085, 2.469, -10.036], [-12.072, 2.313, -9.974], [-2.956, 2.259, -9.686], [-6.095, 0.543, -9.499], [-3.06, 0.371, -9.473], [-12.17, 0.392, -9.466], [-9.143, 0.523, -9.477], [-10.633, 4.71, -8.895], [-7.636, 4.721, -8.873], [-1.481, 4.64, -8.796], [-4.533, 4.656, -8.771], [-10.618, 0.627, -8.127], [-7.597, 0.662, -8.123], [-1.482, 0.584, -8.087], [-4.588, 0.619, -8.078], [-9.123, 4.842, -7.467], [-12.141, 4.826, -7.425], [-6.093, 4.852, -7.407], [-3.026, 4.834, -7.364], [-6.074, 2.938, -7.162], [-9.124, 2.933, -7.167], [-12.157, 2.916, -7.147], [-3.033, 2.936, -7.048], [-1.517, 1.932, -6.789], [-10.633, 1.954, -6.801], [-7.6, 1.978, -6.797], [-4.561, 1.955, -6.78], [-1.496, 5.22, -6.257], [-10.628, 5.192, -6.286], [-7.616, 5.183, -6.278], [-4.566, 5.221, -6.256], [-10.631, 1.487, -5.035], [-7.596, 1.492, -5.037], [-4.565, 1.476, -5.02], [-1.515, 1.473, -5.022], [-1.519, 4.751, -4.484], [-10.634, 4.751, -4.484], [-7.596, 4.751, -4.484], [-4.557, 4.751, -4.484], [-12.153, 3.757, -4.196], [-9.115, 3.757, -4.196], [-6.076, 3.757, -4.196], [-3.038, 3.757, -4.196], [-12.153, 1.848, -3.866], [-9.115, 1.848, -3.866], [-6.076, 1.848, -3.866], [-3.038, 1.848, -3.866], [-1.519, 6.085, -3.178], [-10.634, 6.085, -3.178], [-7.596, 6.085, -3.178], [-4.557, 6.085, -3.178], [-10.634, 2.013, -2.462], [-7.596, 2.013, -2.462], [-4.557, 2.013, -2.462], [-1.519, 2.013, -2.462], [-10.634, 0.123, -1.775], [-7.596, 0.123, -1.775], [-4.557, 0.123, -1.775], [-1.519, 0.123, -1.775], [-12.153, 4.341, -1.445], [-9.115, 4.341, -1.445], [-6.076, 4.341, -1.445], [-3.038, 4.341, -1.445], [-10.634, 3.348, -1.156], [-7.596, 3.348, -1.156], [-4.557, 3.348, -1.156], [-1.519, 3.348, -1.156], [-12.153, 0.476, -0.616], [-9.115, 0.476, -0.616], [-6.076, 0.476, -0.616], [-3.038, 0.476, -0.616], [-10.634, 2.88, 0.616], [-7.596, 2.88, 0.616], [-4.557, 2.88, 0.616], [-1.519, 2.88, 0.616], [-12.153, 0.008, 1.156], [-9.115, 0.008, 1.156], [-6.076, 0.008, 1.156], [-3.038, 0.008, 1.156], [-12.153, 5.143, 1.445], [-9.115, 5.143, 1.445], [-6.076, 5.143, 1.445], [-3.038, 5.143, 1.445], [-12.153, 3.233, 1.775], [-9.115, 3.233, 1.775], [-6.076, 3.233, 1.775], [-3.038, 3.233, 1.775], [-12.153, 1.343, 2.462], [-9.115, 1.343, 2.462], [-6.076, 1.343, 2.462], [-3.038, 1.343, 2.462], [-10.634, 3.399, 3.178], [-7.596, 3.399, 3.178], [-4.557, 3.399, 3.178], [-1.519, 3.399, 3.178], [-10.634, 1.509, 3.866], [-7.596, 1.509, 3.866], [-4.557, 1.509, 3.866], [-1.519, 1.509, 3.866], [-12.153, 5.727, 4.196], [-9.115, 5.727, 4.196], [-6.076, 5.727, 4.196], [-3.038, 5.727, 4.196], [-10.634, 4.734, 4.484], [-7.596, 4.734, 4.484], [-4.557, 4.734, 4.484], [-1.519, 4.734, 4.484], [-12.153, 1.88, 5.019], [-9.112, 1.873, 5.021], [-6.078, 1.872, 5.029], [-3.039, 1.878, 5.029], [-10.625, 4.278, 6.263], [-7.588, 4.275, 6.267], [-4.563, 4.269, 6.269], [-1.527, 4.274, 6.261], [-9.109, 1.393, 6.783], [-12.155, 1.41, 6.784], [-6.072, 1.398, 6.796], [-3.04, 1.42, 6.803], [-10.637, 0.42, 7.088], [-4.55, 0.421, 7.111], [-1.523, 0.431, 7.11], [-7.59, 0.417, 7.136], [-12.156, 4.645, 7.397], [-3.047, 4.652, 7.412], [-9.102, 4.63, 7.423], [-6.076, 4.64, 7.43], [-12.162, 2.752, 8.075], [-9.106, 2.718, 8.09], [-3.045, 2.753, 8.119], [-6.085, 2.713, 8.125], [-10.638, 4.817, 8.803], [-1.553, 4.833, 8.809], [-7.57, 4.78, 8.833], [-4.573, 4.799, 8.839], [-10.628, 2.901, 9.461], [-1.514, 2.952, 9.483], [-7.564, 2.843, 9.512], [-4.546, 2.917, 9.512], [-10.699, 0.979, 9.844], [-4.546, 0.994, 9.88], [-1.581, 1.043, 9.892], [-7.604, 0.878, 9.99], [-10.739, 6.049, 10.184], [-1.615, 6.113, 10.182], [-7.552, 6.016, 10.235], [-4.583, 6.072, 10.238], [-9.096, 3.229, 10.56], [-12.129, 3.345, 10.571], [-3.023, 3.321, 10.696], [-6.048, 3.082, 10.725], [-6.22, 4.715, 12.006], [-3.217, 5.048, 12.081], [-12.472, 5.802, 12.297], [-5.349, 1.382, 12.358], [-8.124, 0.453, 12.396], [-2.562, 2.157, 12.421], [-8.991, 3.745, 12.487], [-11.875, 2.912, 12.515], [-0.741, 0.826, 13.594], [-3.503, 0.126, 13.656], [-9.961, 1.706, 13.708], [-4.34, 3.364, 13.758], [-7.119, 2.566, 13.755], [-7.802, 5.564, 13.832], [-1.484, 4.089, 13.857], [-10.797, 4.788, 13.923], [-5.289, 1.374, 15.167], [-2.464, 2.047, 15.162], [-8.17, 0.593, 15.198], [-11.817, 2.747, 15.2], [-12.605, 6.046, 15.212], [-3.279, 5.234, 15.209], [-8.924, 3.653, 15.221], [-6.059, 4.431, 15.237], [-9.965, 1.758, 16.673], [-10.818, 4.762, 16.6], [-1.419, 4.038, 16.585], [-4.234, 3.256, 16.589], [-7.144, 2.486, 16.633], [-0.744, 0.946, 16.723], [-3.517, 0.232, 16.701], [-7.855, 5.597, 16.638], [-11.82, 2.858, 18.098], [-12.555, 5.967, 18.087], [-3.233, 5.108, 18.088], [-6.051, 4.371, 18.068], [-8.945, 3.694, 18.055], [-2.478, 2.191, 18.104], [-5.326, 1.407, 18.046], [-8.195, 0.543, 18.056], [-9.927, 1.787, 19.512], [-10.804, 4.759, 19.506], [-1.426, 4.078, 19.578], [-4.302, 3.241, 19.561], [-7.157, 2.491, 19.508], [-0.744, 0.914, 19.525], [-3.495, 0.221, 19.46], [-7.832, 5.587, 19.41], [-11.816, 2.83, 20.948], [-12.536, 6.019, 20.953], [-3.326, 5.136, 20.981], [-6.098, 4.462, 20.959], [-8.893, 3.778, 20.903], [-2.468, 2.131, 21.011], [-5.31, 1.29, 20.891], [-8.146, 0.498, 20.906]]}, "structure_relaxed_in_r2scan": {"lattice_angstrom": [[-1.519, 6.128, 0.0], [-12.153, 0.0, 0.0], [4.918, -2.07, 37.348]], "species": ["Cu", "Cu", "Cu", "Cu", "Cu", "Cu", "Cu", "Cu", "Pd", "Pd", "Pd", "Pd", "Pd", "Pd", "Pd", "Pd", "Cu", "Cu", "Cu", "Cu", "Cu", "Cu", "Cu", "Pd", "O", "O", "O", "O", "Ga", "Ga", "Ga", "Ga", "O", "O", "O", "O", "Ga", "Ga", "Ga", "Ga", "O", "O", "O", "O", "O", "O", "O", "O", "Ga", "Ga", "Ga", "Ga", "O", "O", "O", "O", "Ga", "Ga", "Ga", "Ga", "O", "O", "O", "O", "O", "O", "O", "O", "Ga", "Ga", "Ga", "Ga", "O", "O", "O", "O", "Ga", "Ga", "Ga", "Ga", "O", "O", "O", "O", "O", "O", "O", "O", "Ga", "Ga", "Ga", "Ga", "O", "O", "O", "O", "Ga", "Ga", "Ga", "Ga", "O", "O", "O", "O", "O", "O", "O", "O", "Ga", "Ga", "Ga", "Ga", "O", "O", "O", "O", "Ga", "Ga", "Ga", "Ga", "O", "O", "O", "O", "O", "O", "O", "O", "Ga", "Ga", "Ga", "Ga", "O", "O", "O", "O", "Ga", "Ga", "Ga", "Ga", "O", "O", "O", "O", "O", "O", "O", "O", "Ga", "Ga", "Ga", "Ga", "O", "O", "O", "O", "Ga", "Ga", "Ga", "Ga", "O", "O", "O", "O", "O", "O", "O", "O", "Ga", "Ga", "Ga", "Ga", "O", "O", "O", "O", "Ga", "Ga", "Ga", "Ga", "O", "O", "O", "O", "Pd", "Pd", "Pd", "Pd", "Pd", "Pd", "Pd", "Pd", "Cu", "Cu", "Cu", "Cu", "Cu", "Cu", "Cu", "Cu", "Pd", "Pd", "Pd", "Pd", "Pd", "Pd", "Pd", "Pd", "Cu", "Cu", "Cu", "Cu", "Cu", "Cu", "Cu", "Cu", "Pd", "Pd", "Pd", "Pd", "Pd", "Pd", "Pd", "Pd", "Cu", "Cu", "Cu", "Cu", "Cu", "Cu", "Cu", "Cu", "Pd", "Pd", "Pd", "Pd", "Pd", "Pd", "Pd", "Pd"], "cartesian_positions_angstrom": [[-2.645, 3.852, -15.141], [-12.0, 4.506, -15.104], [-5.696, 2.949, -14.965], [-9.241, 5.217, -14.997], [-4.839, 0.023, -14.982], [-1.984, 0.769, -14.986], [-8.49, 2.315, -14.868], [-11.284, 1.593, -14.91], [-1.609, 5.692, -13.717], [-4.585, 4.866, -13.746], [-9.48, 0.246, -13.609], [-6.71, 0.985, -13.572], [-3.664, 2.107, -13.614], [-0.93, 2.814, -13.456], [-7.452, 4.176, -13.361], [-10.333, 3.435, -13.342], [-4.644, 0.124, -12.389], [-1.931, 0.735, -12.362], [-5.576, 2.931, -12.246], [-11.3, 1.381, -12.155], [-8.459, 2.059, -12.119], [-9.305, 5.188, -11.975], [-12.165, 4.73, -11.934], [-2.884, 4.17, -11.92], [-10.685, 0.144, -10.706], [-7.642, 0.366, -10.666], [-1.542, 0.014, -10.64], [-4.588, 0.086, -10.556], [-10.641, 3.488, -10.369], [-7.551, 3.564, -10.348], [-1.485, 3.311, -10.15], [-4.378, 3.372, -10.113], [-6.028, 2.485, -9.996], [-9.105, 2.454, -10.048], [-12.091, 2.322, -9.953], [-2.959, 2.274, -9.637], [-6.101, 0.539, -9.502], [-3.054, 0.385, -9.47], [-12.176, 0.405, -9.478], [-9.15, 0.521, -9.493], [-10.637, 4.709, -8.88], [-7.631, 4.714, -8.869], [-1.488, 4.651, -8.788], [-4.538, 4.662, -8.757], [-10.617, 0.632, -8.121], [-7.6, 0.658, -8.108], [-1.48, 0.59, -8.072], [-4.59, 0.62, -8.058], [-9.125, 4.851, -7.474], [-12.141, 4.837, -7.439], [-6.09, 4.86, -7.414], [-3.024, 4.845, -7.374], [-6.075, 2.949, -7.123], [-9.124, 2.94, -7.151], [-12.157, 2.929, -7.118], [-3.034, 2.952, -7.01], [-1.519, 1.943, -6.792], [-10.635, 1.96, -6.806], [-7.6, 1.981, -6.799], [-4.56, 1.962, -6.779], [-1.492, 5.218, -6.25], [-10.629, 5.188, -6.277], [-7.617, 5.177, -6.273], [-4.564, 5.225, -6.246], [-10.63, 1.5, -5.03], [-7.597, 1.503, -5.029], [-4.565, 1.486, -5.012], [-1.515, 1.485, -5.016], [-1.519, 4.751, -4.484], [-10.634, 4.751, -4.484], [-7.596, 4.751, -4.484], [-4.557, 4.751, -4.484], [-12.153, 3.757, -4.196], [-9.115, 3.757, -4.196], [-6.076, 3.757, -4.196], [-3.038, 3.757, -4.196], [-12.153, 1.848, -3.866], [-9.115, 1.848, -3.866], [-6.076, 1.848, -3.866], [-3.038, 1.848, -3.866], [-1.519, 6.085, -3.178], [-10.634, 6.085, -3.178], [-7.596, 6.085, -3.178], [-4.557, 6.085, -3.178], [-10.634, 2.013, -2.462], [-7.596, 2.013, -2.462], [-4.557, 2.013, -2.462], [-1.519, 2.013, -2.462], [-10.634, 0.123, -1.775], [-7.596, 0.123, -1.775], [-4.557, 0.123, -1.775], [-1.519, 0.123, -1.775], [-12.153, 4.341, -1.445], [-9.115, 4.341, -1.445], [-6.076, 4.341, -1.445], [-3.038, 4.341, -1.445], [-10.634, 3.348, -1.156], [-7.596, 3.348, -1.156], [-4.557, 3.348, -1.156], [-1.519, 3.348, -1.156], [-12.153, 0.476, -0.616], [-9.115, 0.476, -0.616], [-6.076, 0.476, -0.616], [-3.038, 0.476, -0.616], [-10.634, 2.88, 0.616], [-7.596, 2.88, 0.616], [-4.557, 2.88, 0.616], [-1.519, 2.88, 0.616], [-12.153, 0.008, 1.156], [-9.115, 0.008, 1.156], [-6.076, 0.008, 1.156], [-3.038, 0.008, 1.156], [-12.153, 5.143, 1.445], [-9.115, 5.143, 1.445], [-6.076, 5.143, 1.445], [-3.038, 5.143, 1.445], [-12.153, 3.233, 1.775], [-9.115, 3.233, 1.775], [-6.076, 3.233, 1.775], [-3.038, 3.233, 1.775], [-12.153, 1.343, 2.462], [-9.115, 1.343, 2.462], [-6.076, 1.343, 2.462], [-3.038, 1.343, 2.462], [-10.634, 3.399, 3.178], [-7.596, 3.399, 3.178], [-4.557, 3.399, 3.178], [-1.519, 3.399, 3.178], [-10.634, 1.509, 3.866], [-7.596, 1.509, 3.866], [-4.557, 1.509, 3.866], [-1.519, 1.509, 3.866], [-12.153, 5.727, 4.196], [-9.115, 5.727, 4.196], [-6.076, 5.727, 4.196], [-3.038, 5.727, 4.196], [-10.634, 4.734, 4.484], [-7.596, 4.734, 4.484], [-4.557, 4.734, 4.484], [-1.519, 4.734, 4.484], [-12.153, 1.867, 5.014], [-9.112, 1.862, 5.014], [-6.078, 1.86, 5.023], [-3.04, 1.864, 5.023], [-10.627, 4.279, 6.257], [-7.59, 4.282, 6.262], [-4.563, 4.277, 6.264], [-1.529, 4.276, 6.255], [-9.112, 1.384, 6.783], [-12.157, 1.401, 6.788], [-6.075, 1.391, 6.798], [-3.042, 1.411, 6.807], [-10.638, 0.409, 7.062], [-4.554, 0.414, 7.094], [-1.525, 0.421, 7.084], [-7.592, 0.407, 7.109], [-12.157, 4.637, 7.408], [-3.047, 4.647, 7.426], [-9.104, 4.623, 7.434], [-6.077, 4.634, 7.441], [-12.161, 2.747, 8.068], [-9.108, 2.713, 8.077], [-3.048, 2.749, 8.107], [-6.085, 2.713, 8.109], [-10.637, 4.808, 8.798], [-1.544, 4.832, 8.804], [-7.573, 4.778, 8.831], [-4.574, 4.802, 8.836], [-10.623, 2.886, 9.469], [-1.508, 2.945, 9.49], [-7.561, 2.833, 9.51], [-4.536, 2.91, 9.506], [-10.696, 0.966, 9.809], [-4.539, 0.99, 9.871], [-1.582, 1.036, 9.863], [-7.589, 0.882, 9.948], [-10.727, 6.059, 10.178], [-1.612, 6.109, 10.209], [-7.547, 6.006, 10.26], [-4.577, 6.064, 10.277], [-9.092, 3.203, 10.552], [-12.122, 3.314, 10.563], [-3.018, 3.327, 10.68], [-6.043, 3.087, 10.697], [-6.205, 4.692, 12.028], [-3.171, 5.034, 12.088], [-12.476, 5.817, 12.328], [-5.389, 1.421, 12.296], [-8.173, 0.443, 12.368], [-2.534, 2.159, 12.401], [-8.983, 3.706, 12.485], [-11.862, 2.921, 12.519], [-0.729, 0.835, 13.625], [-3.532, 0.16, 13.642], [-9.95, 1.692, 13.743], [-4.326, 3.325, 13.768], [-7.124, 2.513, 13.772], [-7.829, 5.593, 13.801], [-1.484, 4.078, 13.876], [-10.78, 4.804, 13.927], [-5.282, 1.349, 15.165], [-2.467, 2.036, 15.161], [-8.155, 0.587, 15.21], [-11.804, 2.761, 15.187], [-12.602, 6.03, 15.219], [-3.298, 5.237, 15.176], [-8.92, 3.649, 15.206], [-6.076, 4.436, 15.182], [-9.959, 1.74, 16.65], [-10.79, 4.778, 16.599], [-1.435, 4.032, 16.567], [-4.261, 3.264, 16.56], [-7.12, 2.496, 16.61], [-0.74, 0.939, 16.696], [-3.529, 0.202, 16.682], [-7.853, 5.579, 16.633], [-11.807, 2.863, 18.056], [-12.564, 5.95, 18.064], [-3.236, 5.101, 18.062], [-6.061, 4.363, 18.051], [-8.941, 3.666, 18.042], [-2.498, 2.183, 18.065], [-5.32, 1.402, 18.042], [-8.168, 0.57, 18.048], [-9.946, 1.749, 19.486], [-10.783, 4.782, 19.464], [-1.441, 4.042, 19.528], [-4.312, 3.245, 19.551], [-7.13, 2.496, 19.512], [-0.737, 0.938, 19.483], [-3.492, 0.208, 19.434], [-7.843, 5.574, 19.405], [-11.803, 2.861, 20.893], [-12.566, 5.971, 20.916], [-3.299, 5.156, 20.95], [-6.096, 4.482, 20.933], [-8.912, 3.749, 20.873], [-2.486, 2.108, 20.973], [-5.293, 1.27, 20.906], [-8.138, 0.507, 20.884]]}}], "notes_on_the_results": {"notes": ["the search could add or remove atoms at the chemical potentials given, as if from a reservoir, and the interface energy includes what that gained; had the two crystals been their only source, with pure elements left over, the same cells would give 1.91 J/m², or less if those elements reacted in turn", "the valence edge is the highest level on the k-mesh, without spin–orbit coupling, so the gap and the hole barrier may be a little over this method's converged values"]}, "run_times": ["structure search with the learned potential PET-MAD, 6 runs (232 to 244 atoms): 942 to 1,244 s each on 16 vCPUs (AMD EPYC).", "r²SCAN relaxation, 4 runs (232 to 244 atoms): 489 to 948 s each on 16 vCPUs (Intel Xeon).", "r²SCAN single point (244 atoms): 1,875 s on 16 vCPUs (Intel Xeon).", "r²SCAN single point, 3 runs (232 to 241 atoms): 320 to 902 s each on 16 vCPUs (Intel Xeon)."]}